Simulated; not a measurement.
{"formula": "GdNpPO", "space_group": "Pmc2_1", "property": "effective masses", "method": {"name": "r²SCAN without spin–orbit coupling or phonons, as the bare bands' conductivity masses, averaged over each edge's carriers at 300 K", "program": "The DFT code and BoltzTraP2 26.3.1", "known_error": "We have no test on magnets or on f bands, whose masses depend strongly on the functional."}, "notes": ["A carrier's mass is the harmonic mean over directions.", "The distance to the next band is the least at one k-point, among the states within 0.1 eV of the edge.", "The masses are averaged over magnetic domains.", "The moments are held in their order, which a real crystal may have lost at 300 K. Another order, even of nearly the same energy, can halve or double a heavy mass.", "In reality an actinide's 5f bands are much changed by spin–orbit coupling and by correlation, which are left out, so the figures for any edge that is made of them are only a rough guide.", "The remaining notes are on the crystal's structure and ground state.", "A partly filled 5f shell has several states in r²SCAN, and a calculation can end in one that is up to 0.1 eV per atom above the lowest, with another gap and another ranking of the magnetic orders.", "The ground state's moments on neptunium are the spins alone, without the orbital moments that spin–orbit coupling brings. The real moments on neptunium, and their order, may be quite different, or they may vanish.", "r²SCAN puts the filled 5f levels of neptunium too high and the empty ones too low, so the real gap may be much wider than r²SCAN's.", "The ground state's two gaps alone don't show whether spin–orbit coupling has inverted the bands.", "r²SCAN can choose the wrong magnetic order, or give one to a crystal that really has none."], "caution": "Some of these results are doubtful; see the notes after them.", "values": {"electron_mass_mₑ": 0.82, "electron_masses_by_direction_mₑ": {"along c": 0.36, "along b": 1.7, "along a": 3.3}, "electron_density_of_states_mass_mₑ": 1.7, "effective_density_of_conduction_states_at_300_K_per_cm3": 5.5e+19, "distance_to_the_next_conduction_band_of_its_spin_eV": 0.09, "hole_mass_mₑ": 1.2, "hole_masses_by_direction_mₑ": {"along b": 0.88, "along c": 1.1, "along a": 2.6}, "hole_density_of_states_mass_mₑ": 1.4, "effective_density_of_valence_states_at_300_K_per_cm3": 4.3e+19, "distance_to_the_next_valence_band_of_its_spin_eV": 0.0}, "structure": {"cell": {"a": 4.194, "b": 7.749, "c": 5.779}, "sites": [["Gd", "2a", 0, 0.1221, 0], ["Np", "2b", 0.5, 0.298, 0.4539], ["P", "2b", 0.5, 0.3438, 0.9529], ["O", "2a", 0, 0.1691, 0.3929]], "relaxed_in": "r²SCAN", "starting_structure": "a calculated one from the Open Quantum Materials Database"}, "ground_state": {"method": "r²SCAN", "program": "dft", "energy_above_hull_meV_per_atom": 277, "magnetic_order": "antiferromagnetic"}, "notes_on_the_results": {"notes": ["Spin–orbit coupling, which is left out, takes much of r²SCAN's gap, so the real masses may be far from these, and even several times lighter.", "The gap of these bands, 0.16 eV, is well under HSE06's, 0.42, so their edges may be other states than the real ones, or have other shapes.", "The magnetic cell is twice as large as the crystal's primitive cell. That folds the bands, so the next band can be the same one, brought from another wavevector.", "The remaining notes are on the crystal's structure and ground state.", "In its magnetic order, a distortion shifts atoms by up to 0.02 Å, which is averaged out in the structure that is given."]}, "run_times": {"this_property": ["r²SCAN single point with band energies, 6 runs (16 atoms, 120 k-points, spin-polarised): from 2.4 min (bands at 48 k-points) to 11 min (bands at 320 k-points) on 16 vCPUs, summing to 38 min.", "BoltzTraP2, band interpolation and Boltzmann transport (16 atoms, 12 bands, 805 irreducible k-points): 25 s on 4 vCPUs (AMD EPYC).", "Together these used 10 vCPU-hours."]}}